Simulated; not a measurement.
{"formula": "Hf3O3N2", "space_group": "Cm", "property": "lattice thermal conductivity", "of": {"temperature_K": 600}, "method": {"name": "the phonons' Boltzmann equation with three-phonon, four-phonon and isotope scattering, and wave-like tunnelling between branches, on forces from r²SCAN", "program": "The DFT code, phono3py 4.13 and FourPhonon 1.3, with our own scripts for the force constants", "known_error": "In our test of r²SCAN near 300 K on 44 crystals that are bonded in three dimensions, it lay typically 13% above single crystals' measured values and 50% above polycrystals', and one in ten was off by a factor of 2."}, "notes": ["The crystal is taken as perfectly ordered, and any mixing of its elements on one kind of site, as in a solid solution, would usually lower the conductivity, and greatly if their masses differ widely.", "The conductivity is a mean over directions, for the perfect lattice as it is at 0 K, whether or not that survives to this temperature.", "The force constants were fitted to the forces in 142 randomly displaced supercells, with Born charges found by perturbation theory with r²SCAN.", "The strongest bonds set the cubic forces' share, which says little of a loosely held atom.", "The carriers' medians are weighted by the heat that each mode carries, and that of the free path needn't be the product of the other two. These medians follow whichever modes still carry the heat, so more scattering can raise them.", "Branches are counted from the lowest at each wavevector.", "The phonons' mesh has 550 wavevectors, and a listed mode's share of the heat is that of all its equivalent wavevectors together. The modes nearest Γ also stand for the longer waves that the mesh misses, so their shares, and those of the lowest frequencies, depend on the mesh.", "Tunnelling between branches is in the conductivity, and is left out of the shares of the heat and of the medians.", "An element's sites are numbered in the order in which the structure lists them.", "Wavevectors q are in the reciprocal axes of the conventional cell.", "The values leave out spin–orbit coupling.", "The remaining notes are on the crystal's structure and ground state.", "The gap in r²SCAN is typically 20 to 30% too narrow, by our tests."], "caution": "The crystal's structure or ground state is in some doubt; see the notes after the results.", "values": {"conductivity_W_per_m_K": 6.8, "conductivity_by_axis_W_per_m_K": {"a": 5.3, "b": 7.4, "c": 7.8}, "isotopically_pure_conductivity_W_per_m_K": 6.8, "conductivity_in_100_nm_grains_W_per_m_K": 4.3, "conductivity_by_axis_within_one_100_nm_grain_W_per_m_K": {"a": 3.1, "b": 5.0, "c": 4.9}, "frequency_below_which_heat_is_carried_in_100_nm_grains_cm-1": {"50%": 75, "90%": 204}, "percent_of_heat_by_the_lowest_three_branches_in_100_nm_grains": 58, "lattice_thermal_diffusivity_mm2_per_s": 2.5, "isochoric_heat_capacity_MJ_per_m3_K": 2.74, "heat_carriers": {"median_free_path_nm": 50, "median_speed_km_per_s": 2.8, "median_lifetime_ps": 15, "percent_of_heat_capacity_that_carries_half_the_heat": 0.65}, "frequency_below_which_heat_is_carried_cm-1": {"50%": 55, "90%": 156}, "percent_of_heat_by_frequency_cm-1": {"0 to 25": 12, "25 to 50": 31, "50 to 75": 23, "75 to 100": 14, "100 to 125": 5, "125 to 150": 4, "150 to 175": 3, "175 to 200": 2, "200 to 225": 1, "over 225": 5}, "percent_of_heat_by_branch": {"1": 31, "2": 23, "3": 18, "4": 4, "5": 5, "6": 1, "7 to 48": 16}, "modes_that_carry_the_most_heat": [{"branch": 2, "at": "q = (0, 0, 1/5)", "equivalent_wavevectors": 2, "frequency_cm-1": 22, "speed_km_per_s": 3.5, "lifetime_ps": 160, "percent_of_heat": 3.4}, {"branch": 1, "at": "q = (0, 1/11, 0)", "equivalent_wavevectors": 2, "frequency_cm-1": 15, "speed_km_per_s": 2.2, "lifetime_ps": 290, "percent_of_heat": 3.4}, {"branch": 1, "at": "q = (1/5, 0, 0)", "equivalent_wavevectors": 2, "frequency_cm-1": 13, "speed_km_per_s": 2.0, "lifetime_ps": 420, "percent_of_heat": 3.0}, {"branch": 2, "at": "q = (0, 1/11, 0)", "equivalent_wavevectors": 2, "frequency_cm-1": 26, "speed_km_per_s": 3.3, "lifetime_ps": 100, "percent_of_heat": 2.5}, {"branch": 3, "at": "q = (1/5, 0, 0)", "equivalent_wavevectors": 2, "frequency_cm-1": 38, "speed_km_per_s": 6.0, "lifetime_ps": 36, "percent_of_heat": 2.3}, {"branch": 1, "at": "q = (1/5, 0, 1/5)", "equivalent_wavevectors": 2, "frequency_cm-1": 26, "speed_km_per_s": 3.1, "lifetime_ps": 120, "percent_of_heat": 1.9}, {"branch": 3, "at": "q = (0, 1/11, 1/5)", "equivalent_wavevectors": 4, "frequency_cm-1": 60, "speed_km_per_s": 5.7, "lifetime_ps": 15, "percent_of_heat": 1.8}, {"branch": 1, "at": "q = (1/5, 0, −1/5)", "equivalent_wavevectors": 2, "frequency_cm-1": 26, "speed_km_per_s": 3.1, "lifetime_ps": 110, "percent_of_heat": 1.8}], "heat_capacity_weighted_anharmonic_linewidth_percent_of_frequency": 3.4, "cubic_forces_at_classical_thermal_displacements_percent_of_harmonic": 17, "four_phonon_percent_of_heat_carrying_phonons_scattering": 9, "tunnelling_percent_of_conductivity": 8}, "structure": {"cell": {"a": 10.465, "b": 4.037, "c": 10.541, "beta": 90.37}, "sites": [["Hf", "2a", 0, 0, 0], ["Hf", "2a", 0.0023, 0, 0.378], ["Hf", "2a", 0.0527, 0, 0.6809], ["Hf", "2a", 0.6686, 0, 0.1891], ["Hf", "2a", 0.7135, 0, 0.5004], ["Hf", "2a", 0.7164, 0, 0.8716], ["O", "2a", 0.1076, 0, 0.1846], ["O", "2a", 0.1689, 0, 0.866], ["O", "2a", 0.8147, 0, 0.3211], ["O", "2a", 0.8191, 0, 0.0563], ["O", "2a", 0.9043, 0, 0.5531], ["O", "2a", 0.9083, 0, 0.8248], ["N", "2a", 0.1591, 0, 0.5114], ["N", "2a", 0.5565, 0, 0.3553], ["N", "2a", 0.5621, 0, 0.0102], ["N", "2a", 0.6225, 0, 0.6931]], "relaxed_in": "r²SCAN", "starting_structure": "a calculated one from the Alexandria database"}, "ground_state": {"method": "r²SCAN", "program": "dft", "energy_above_hull_meV_per_atom": 20, "magnetic_order": "none"}, "notes_on_the_results": {"notes": ["The conductivity would be 10% higher without four-phonon scattering, and unchanged in the relaxation-time approximation.", "Our own correction for the longest sound waves, which phono3py's mesh samples poorly, gives 14% of the conductivity.", "The grains' walls are taken to scatter every phonon. The conductivity in grains includes 0.58 W/(m K) of tunnelling, which was calculated again with the walls' scattering added to the modes' widths. The values by axis within one grain include tunnelling.", "Tunnelling isn't calculated again for the mean values without four-phonon scattering and with one isotope of each element, but is held at 0.58 W/(m K).", "By the fitted force constants, the lowest optical mode at Γ is 90 cm⁻¹, moving the atoms mostly along b, with 91% of its kinetic energy on Hf (31% on Hf1 and 23% on Hf5); and the lowest mode of the waves that double the cell, at the zone-boundary point q = (1, 0, 0), is 44 cm⁻¹, moving the atoms mostly along b, with 92% of its kinetic energy on Hf (17% on Hf4 and 15% on Hf2). A mode can be low because its atoms are heavy, so these shares needn't show which atom is held most loosely.", "A separate calculation of its harmonic spectrum, by frozen waves, found no imaginary mode at its own wavevectors.", "The remaining notes are on the crystal's structure and ground state.", "The crystal lies 20 meV per atom above another structure of this formula, one from our own calculations in space group Cmc2_1."]}, "run_times": {"this_property": ["Drawing of randomly displaced supercells: 2 s on 4 vCPUs (AMD EPYC).", "r²SCAN single point, 28 runs: from 17 s (48 atoms, 3 k-points) to 51 s (64 atoms, 4 k-points) on 4 vCPUs (AMD EPYC), summing to 18 min.", "r²SCAN single point, 118 runs: from 13 s (80 atoms, 3 k-points) to 49 s (80 atoms, 12 k-points) on 16 vCPUs (AMD EPYC), summing to 42 min.", "r²SCAN DFPT permittivity and Born charges with their ground state (16 atoms, 48 k-points, further k-points of its own for the field's response): 32 s on 16 vCPUs (AMD EPYC).", "phono3py and FourPhonon, phonon Boltzmann transport with three-phonon scattering and randomly sampled four-phonon processes, after a fit of force constants to given forces (16 atoms, 550 three-phonon q-points): 11 min on 16 vCPUs (Intel Xeon).", "Together these used 15 vCPU-hours."]}}